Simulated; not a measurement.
{"material": "amorphous SiO₂/largely crystalline HfO₂ with an oxide layer of 50% La and 50% Pa", "family": "dipole layers between amorphous silica and largely crystalline hafnia", "design": {"dopant": "La", "codopant": "Pa", "share": 50}, "added_cations_1e14_per_cm2": {"La": 3.63, "Pa": 3.63}, "method": "Learned potentials made this structure. NEP89 quenched the two films, and PET-MAD relaxed them, and then, with every mass set to 25 u, melted the middle of the stack at 5000 K, held it at 3200 K for 4.5 ps, cooled it to 1400 K in 9 ps and then to 100 K, and relaxed it. r²SCAN at 500 eV (PAW, Γ point, dipole correction) then relaxed it for up to 12 steps, towards 0.12 eV/Å. Atoms tagged 0 stayed where the potentials put them, and those tagged 2 moved as one body. The undoped stacks' and crystalline oxides' values were calculated beforehand in the DFT code, with the same PAW files. A threshold shift is the vacuum step of a blank, which is the same stack with a layer of HfO₂, less this stack's.", "check_against_measurements": "This method missed its check: for six elements, differences between mean shifts were 0.32 V off, where 0.25 was allowed and predicting no change gives 0.44. That supports a large change's direction, and not its size. The other quantities are unchecked. No measured shift was compared for Pa.", "limits": "There is no silicon channel, gate metal or fixed charge, and the layer was put at the interface by hand. The potentials have no explicit long-range electrostatics. PET-MAD's energies favour large dipoles more than r²SCAN's do, so it probably exaggerates differences between layers. The slab's free faces can set its gap. The melt's height is fixed by an assumed volume for each oxide, which the added thickness mostly repeats.", "note": "This is one small glass. Its step scatters from glass to glass by 0.6 to 1.2 V, depending on the layer, so only the mean of many is a prediction. A state's shares are as the DFT code divides it among the atoms, and another division would give other shares.", "zero_of_the_shifts": "The blank only adds HfO₂ to HfO₂, which should shift nothing, yet its vacuum step lies 0.26 ± 0.05 V from that of the stack with no layer, for an unknown cause. So the zero of these shifts is unsure by about that much, and those from the blank were mostly more negative than the measured ones.", "threshold_shift_of_all_cells_V": {"mean": -0.387, "standard_error": 0.07, "cells": 128, "mean_from_the_stack_with_no_layer": -0.122}, "r2SCAN": {"vacuum_step_hafnia_less_silica_eV": -1.005, "slab_gap_eV": 2.437, "highest_filled_state_shares": {"O": 0.95, "Si": 0.01, "Hf": 0.01, "La": 0.02, "Pa": 0.0}, "lowest_empty_state_shares": {"O": 0.1, "Si": 0.0, "Hf": 0.0, "La": 0.0, "Pa": 0.9}, "threshold_shift_V": -0.684, "largest_force_left_eV_per_angstrom": 0.078, "dopants": {"La": {"effective_coordination_number": 4.99, "oxygen_bond_angstrom": 2.408, "share_of_its_oxygens_on_Si": 0.35, "share_of_its_oxygens_on_Hf": 0.55}, "Pa": {"effective_coordination_number": 5.1, "oxygen_bond_angstrom": 2.158, "share_of_its_oxygens_on_Si": 0.32, "share_of_its_oxygens_on_Hf": 0.47}}, "Si_O_Si_bridges": 40, "oxygens_on_one_Si": 16, "O_O_bonds": 0}, "structure_from_the_learned_potentials": {"cell_angstrom": [10.5, 10.5, 30.0], "elements": "O O O O O O O O O Si O O Si Si O Si Si Si O O O O O O O Si O O O O O Si O O O O O O O O O O Si Si Si O Si O O O Si O O O Si Si O O Si Si Si O Si O Si Si O O Si O Si Si O Hf O O O O O O O Hf Hf O O O Hf Hf O Hf O O O Hf Hf O Hf O O O Hf O O O O O O Hf O O O O Hf O O Hf O Hf Hf O O O O Hf O Hf O O O O O Hf O Hf Hf O Hf Hf O Hf O Hf O O O La O O La O O Pa O O O O Pa La O O O O La O Pa O O Pa", "tags": "100100010010101110101101110110001101111000110010000000101110111110110000222121121221112121122211111112121211212221111122122112111222221221222122111111111111111111111111", "positions_angstrom": [[3.12, 2.635, 10.583], [7.977, 2.748, 7.074], [0.426, 9.484, 7.656], [2.282, 9.296, 12.222], [2.584, 2.646, 5.946], [4.185, 0.449, 6.408], [9.515, 9.741, 5.47], [1.327, 5.646, 10.002], [2.039, 4.202, 7.973], [7.746, 1.691, 8.27], [1.239, 1.125, 12.912], [6.371, 1.012, 7.813], [2.652, 1.285, 9.706], [0.568, 9.525, 6.03], [5.436, 2.344, 15.431], [5.456, 5.464, 9.873], [0.012, 5.777, 10.994], [9.56, 9.828, 8.444], [6.454, 10.129, 10.426], [1.297, 8.131, 5.533], [8.949, 5.998, 10.259], [3.966, 0.39, 9.865], [8.597, 4.931, 5.833], [3.888, 7.499, 13.39], [7.555, 2.016, 9.854], [10.061, 4.708, 13.771], [0.085, 3.268, 6.445], [3.466, 4.123, 15.549], [6.368, 6.776, 10.317], [8.351, 9.051, 7.689], [9.152, 0.88, 8.274], [5.559, 10.349, 7.066], [9.232, 6.082, 13.995], [10.391, 7.199, 11.734], [2.138, 6.81, 7.708], [1.363, 0.573, 10.394], [9.444, 9.195, 9.895], [5.52, 1.961, 11.452], [10.329, 4.596, 12.126], [9.245, 4.48, 8.416], [2.243, 1.184, 8.099], [7.773, 6.522, 7.784], [4.802, 3.669, 14.71], [3.845, 8.795, 12.466], [9.147, 3.828, 6.908], [1.614, 5.299, 5.65], [4.386, 3.1, 11.586], [8.038, 7.598, 5.447], [1.598, 0.23, 5.697], [6.657, 4.666, 9.043], [1.607, 3.85, 6.454], [4.051, 5.562, 8.966], [10.165, 6.702, 6.813], [6.602, 9.758, 5.926], [6.865, 1.163, 11.064], [1.216, 6.734, 6.373], [6.638, 9.539, 16.372], [8.42, 1.394, 15.981], [4.954, 9.642, 9.868], [2.69, 1.112, 6.53], [0.984, 0.806, 14.467], [4.193, 3.268, 13.194], [1.139, 10.392, 11.858], [4.383, 8.535, 10.88], [9.483, 2.586, 15.776], [8.066, 5.465, 8.964], [4.96, 4.538, 11.101], [7.646, 0.808, 12.392], [8.619, 6.443, 6.411], [5.19, 9.317, 8.298], [2.451, 5.576, 8.721], [8.099, 9.102, 6.077], [5.558, 4.039, 22.736], [4.088, 7.539, 24.123], [2.792, 2.292, 24.498], [4.207, 2.251, 20.381], [5.234, 9.289, 24.549], [7.879, 8.287, 12.963], [0.574, 9.743, 17.255], [8.087, 4.04, 22.546], [6.874, 5.839, 20.906], [6.674, 5.789, 23.026], [1.424, 2.292, 23.023], [1.719, 2.275, 20.798], [9.584, 2.887, 20.117], [8.992, 3.699, 14.653], [1.425, 9.291, 23.021], [1.666, 3.87, 16.293], [10.486, 2.289, 24.55], [3.224, 0.553, 20.423], [6.909, 9.325, 20.925], [2.793, 9.294, 24.496], [2.791, 5.795, 24.497], [4.088, 0.539, 24.126], [8.148, 4.15, 20.414], [4.098, 9.012, 19.946], [2.96, 4.059, 20.326], [10.28, 10.254, 14.79], [2.371, 0.408, 15.154], [4.145, 5.981, 20.454], [8.048, 0.457, 20.399], [2.838, 7.541, 22.538], [1.73, 9.273, 20.976], [5.233, 5.788, 24.548], [4.15, 0.509, 18.317], [8.042, 5.792, 24.502], [7.067, 2.268, 20.806], [2.453, 0.097, 17.089], [0.308, 4.042, 22.736], [9.434, 9.292, 20.836], [0.309, 7.541, 22.736], [10.486, 9.291, 24.549], [9.339, 7.54, 24.128], [4.247, 4.21, 18.706], [2.064, 2.132, 17.349], [5.592, 5.753, 19.08], [1.346, 7.603, 19.019], [0.317, 5.882, 18.524], [4.087, 4.038, 24.126], [8.088, 0.541, 22.544], [1.364, 4.12, 18.956], [8.044, 2.292, 24.503], [8.089, 7.54, 22.544], [0.541, 2.226, 18.964], [1.686, 5.747, 20.923], [6.675, 2.291, 23.028], [1.692, 0.413, 19.117], [8.81, 8.183, 15.642], [0.451, 2.18, 15.144], [2.838, 0.541, 22.54], [5.56, 0.541, 22.736], [9.34, 0.539, 24.127], [0.309, 0.541, 22.732], [1.423, 5.792, 23.022], [2.777, 7.471, 20.501], [5.234, 2.29, 24.553], [6.676, 9.29, 23.026], [0.33, 9.358, 19.406], [5.562, 7.54, 22.735], [9.338, 4.04, 24.13], [8.043, 9.293, 24.501], [8.179, 7.636, 20.396], [2.835, 4.041, 22.542], [10.485, 5.791, 24.551], [9.586, 0.589, 18.924], [5.579, 2.363, 18.297], [3.663, 8.965, 16.811], [6.998, 4.304, 18.71], [6.286, 0.472, 14.28], [9.392, 5.798, 17.236], [10.072, 3.157, 17.182], [10.239, 8.175, 13.842], [6.936, 0.261, 18.684], [10.224, 9.698, 12.181], [9.343, 5.885, 20.067], [4.776, 9.969, 13.073], [8.059, 8.179, 11.063], [3.451, 6.766, 15.497], [0.947, 4.636, 14.544], [1.352, 7.709, 14.776], [5.023, 6.777, 17.43], [6.765, 7.527, 18.952], [7.727, 5.987, 15.845], [9.173, 8.373, 18.524], [8.873, 9.823, 16.896], [5.773, 4.958, 14.833], [1.722, 5.71, 16.99], [5.388, 9.066, 18.104]]}, "structure_after_r2SCAN": {"cell_angstrom": [10.5, 10.5, 30.0], "elements": "O O O O O O O O O Si O O Si Si O Si Si Si O O O O O O O Si O O O O O Si O O O O O O O O O O Si Si Si O Si O O O Si O O O Si Si O O Si Si Si O Si O Si Si O O Si O Si Si O Hf O O O O O O O Hf Hf O O O Hf Hf O Hf O O O Hf Hf O Hf O O O Hf O O O O O O Hf O O O O Hf O O Hf O Hf Hf O O O O Hf O Hf O O O O O Hf O Hf Hf O Hf Hf O Hf O Hf O O O La O O La O O Pa O O O O Pa La O O O O La O Pa O O Pa", "tags": "100100010010101110101101110110001101111000110010000000101110111110110000222121121221112121122211111112121211212221111122122112111222221221222122111111111111111111111111", "positions_angstrom": [[3.078, 2.631, 10.589], [7.977, 2.748, 7.074], [0.426, 9.484, 7.656], [2.113, 9.268, 12.218], [2.584, 2.646, 5.946], [4.185, 0.449, 6.408], [9.515, 9.741, 5.47], [1.331, 5.675, 9.994], [2.039, 4.202, 7.973], [7.746, 1.691, 8.27], [1.145, 1.172, 12.754], [6.371, 1.012, 7.813], [2.636, 1.282, 9.697], [0.568, 9.525, 6.03], [5.358, 2.483, 15.474], [5.458, 5.486, 9.87], [0.006, 5.831, 10.951], [9.56, 9.828, 8.444], [6.431, 10.112, 10.441], [1.297, 8.131, 5.533], [8.954, 6.057, 10.224], [3.982, 0.434, 9.836], [8.597, 4.931, 5.833], [3.798, 7.47, 13.237], [7.556, 2.007, 9.854], [10.01, 4.841, 13.687], [0.085, 3.268, 6.445], [3.421, 4.306, 15.416], [6.355, 6.802, 10.306], [8.351, 9.051, 7.689], [9.152, 0.88, 8.274], [5.559, 10.349, 7.066], [9.237, 6.24, 13.925], [10.399, 7.242, 11.714], [2.138, 6.81, 7.708], [1.334, 0.517, 10.312], [9.454, 9.135, 9.859], [5.486, 1.951, 11.415], [10.269, 4.644, 12.061], [9.245, 4.48, 8.416], [2.243, 1.184, 8.099], [7.773, 6.522, 7.784], [4.776, 3.786, 14.666], [3.716, 8.799, 12.382], [9.147, 3.828, 6.908], [1.614, 5.299, 5.65], [4.366, 3.105, 11.556], [8.038, 7.598, 5.447], [1.598, 0.23, 5.697], [6.657, 4.666, 9.043], [1.607, 3.85, 6.454], [4.051, 5.562, 8.966], [10.165, 6.702, 6.813], [6.602, 9.758, 5.926], [6.836, 1.163, 11.045], [1.216, 6.734, 6.373], [6.672, 9.737, 16.178], [8.392, 1.57, 15.815], [4.926, 9.655, 9.854], [2.69, 1.112, 6.53], [0.958, 0.952, 14.331], [4.224, 3.246, 13.176], [1.012, 10.389, 11.77], [4.247, 8.557, 10.804], [9.463, 2.752, 15.614], [8.066, 5.465, 8.964], [4.962, 4.532, 11.082], [7.6, 0.839, 12.39], [8.619, 6.443, 6.411], [5.19, 9.317, 8.298], [2.451, 5.576, 8.721], [8.099, 9.102, 6.077], [5.572, 4.333, 22.527], [4.102, 7.834, 23.914], [2.806, 2.587, 24.289], [4.206, 2.537, 20.174], [5.249, 9.583, 24.34], [7.816, 8.259, 12.951], [0.596, 10.003, 17.113], [8.102, 4.335, 22.337], [6.875, 6.1, 20.697], [6.688, 6.083, 22.818], [1.438, 2.586, 22.814], [1.732, 2.556, 20.599], [9.601, 3.163, 19.928], [8.93, 3.852, 14.515], [1.439, 9.585, 22.812], [1.631, 4.113, 16.21], [10.5, 2.583, 24.341], [3.252, 0.823, 20.242], [6.914, 9.636, 20.719], [2.807, 9.588, 24.287], [2.806, 6.089, 24.288], [4.102, 0.833, 23.917], [8.175, 4.433, 20.21], [4.108, 9.3, 19.767], [2.973, 4.338, 20.109], [10.292, 10.366, 14.696], [2.371, 0.612, 14.994], [4.148, 6.291, 20.203], [8.062, 0.742, 20.193], [2.852, 7.835, 22.33], [1.74, 9.56, 20.788], [5.247, 6.083, 24.34], [4.194, 0.759, 18.128], [8.056, 6.086, 24.294], [7.072, 2.556, 20.569], [2.477, 0.314, 16.931], [0.322, 4.336, 22.528], [9.443, 9.578, 20.673], [0.323, 7.836, 22.527], [10.5, 9.585, 24.34], [9.353, 7.835, 23.92], [4.269, 4.491, 18.502], [2.037, 2.337, 17.167], [5.631, 6.016, 18.875], [1.369, 7.909, 18.827], [0.369, 6.164, 18.39], [4.101, 4.333, 23.918], [8.102, 0.835, 22.335], [1.375, 4.355, 18.721], [8.058, 2.587, 24.295], [8.104, 7.834, 22.336], [0.553, 2.455, 18.792], [1.685, 6.029, 20.684], [6.689, 2.585, 22.82], [1.726, 0.666, 18.95], [8.863, 8.362, 15.517], [0.404, 2.334, 14.95], [2.852, 0.835, 22.331], [5.574, 0.835, 22.528], [9.355, 0.834, 23.918], [0.323, 0.835, 22.524], [1.437, 6.087, 22.814], [2.798, 7.768, 20.308], [5.249, 2.584, 24.344], [6.69, 9.585, 22.817], [0.341, 9.636, 19.244], [5.576, 7.834, 22.527], [9.352, 4.334, 23.921], [8.058, 9.587, 24.293], [8.199, 7.918, 20.208], [2.849, 4.335, 22.333], [10.499, 6.085, 24.342], [9.605, 0.848, 18.736], [5.619, 2.639, 18.119], [3.724, 9.186, 16.673], [7.046, 4.599, 18.473], [6.106, 0.614, 14.174], [9.45, 6.007, 17.103], [10.052, 3.333, 17.007], [10.337, 8.24, 13.834], [6.978, 0.501, 18.451], [10.077, 9.718, 12.122], [9.357, 6.174, 19.9], [4.613, 9.989, 12.999], [8.105, 8.222, 11.103], [3.515, 6.907, 15.424], [0.896, 4.827, 14.464], [1.429, 7.943, 14.834], [5.26, 6.978, 17.135], [6.739, 7.829, 18.829], [7.677, 6.185, 15.791], [9.164, 8.653, 18.363], [8.914, 10.056, 16.702], [5.788, 5.039, 14.742], [1.786, 5.968, 16.869], [5.445, 9.358, 17.94]]}, "run_times": ["melt and quench of 2 cells with the learned potential PET-MAD, 64 runs (168 atoms): 1,933 to 6,230 s each on 4 vCPUs (AMD EPYC, Intel Xeon).", "r²SCAN relaxation, 128 runs (168 atoms): 371 to 2,107 s each on 16 vCPUs (AMD EPYC, Intel Xeon).", "HSE06 single point, 4 runs (168 atoms): 621 to 896 s each on 16 vCPUs (AMD EPYC, Intel Xeon)."]}